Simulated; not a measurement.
{"formula": "La2Mg4RhIr", "space_group": "Amm2", "property": "plasma frequency and Fermi velocity", "method": {"name": "r²SCAN", "program": "The DFT code and BoltzTraP2 26.3.1", "known_error": "In our tests on 28 metals, its plasma frequencies missed the measured ones by 13% in the median and were mostly too high, most of all in the magnets Fe and FeSn, at 1.7 and 2.6 times the measured."}, "notes": ["BoltzTraP2 interpolated the bands from 1328 irreducible k-points. The sums over the Fermi surface are at 300 K, without spin–orbit coupling. The plasma frequency is Drude's, unscreened. All electrons are taken to have one mean free path λ, which isn't calculated. Correlations that make electrons heavier are left out."], "structure": {"cell": {"a": 8.328, "b": 4.288, "c": 10.283}, "sites": [["La", "2a", 0, 0, 0], ["La", "2b", 0.5, 0, 0.1169], ["Mg", "4c", 0.1947, 0, 0.7148], ["Mg", "4c", 0.3063, 0, 0.3966], ["Rh", "2a", 0, 0, 0.2681], ["Ir", "2b", 0.5, 0, 0.8313]], "relaxed_in": "r²SCAN", "starting_structure": "a calculated one from the Open Quantum Materials Database"}, "values": {"plasma_frequency_eV": 3.12, "rms_fermi_velocity_1e5_m_per_s": 3.61, "resistivity_times_mean_free_path_1e-16_ohm_m2": 20.1, "lowest_plasma_frequency_eV": 2.14, "highest_plasma_frequency_eV": 3.79, "resistivity_times_mean_free_path_along_best_axis_1e-16_ohm_m2": 13.9, "resistivity_times_mean_free_path_along_worst_axis_1e-16_ohm_m2": 38.3}, "ground_state": {"method": "r²SCAN", "program": "dft", "energy_above_hull_meV_per_atom": 5, "magnetic_order": "none"}, "notes_on_the_results": {"notes": ["The plasma frequency is 3.79 eV along b, 3.20 along a and 2.14 along c, with a root mean square of 3.12. On their own k-mesh, these sums have 0.65 states per eV and atom at the Fermi level.", "The resistivity times λ is 13.9 × 10⁻¹⁶ Ω m² along b, 19.7 along a and 38.3 along c, with a harmonic mean of 20.1."]}, "run_times": {"this_property": ["r²SCAN single point with band energies (8 atoms, 240 k-points, bands at 88 k-points): 28 s on 4 vCPUs (AMD EPYC).", "r²SCAN single point with band energies, 6 runs (8 atoms, 240 k-points): from 11 s (bands at 200 k-points) to 38 s (bands at 1,328 k-points) on 16 vCPUs (AMD EPYC), summing to 2.3 min.", "BoltzTraP2, band interpolation and Boltzmann transport, 4 runs (8 atoms, 5 bands): from 3 s (88 irreducible k-points) to 10 s (1,328 irreducible k-points) on 4 vCPUs (AMD EPYC), summing to 22 s.", "Together these used 40 vCPU-minutes."]}}